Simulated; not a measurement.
{"material": "amorphous Sn₅₂Zn₂₈Al₂₀ oxide", "family": "amorphous oxide semiconductors", "design": {"base": "Sn", "second": "Zn", "second_percent": 28, "third": "Al", "third_percent": 20, "fourth": null, "fourth_percent": 0}, "nominal_atomic_percent": {"Al": 7.63, "O": 61.83, "Sn": 19.85, "Zn": 10.69}, "method": "One cell of this glass, which learned potentials quenched from the melt and DFT then relaxed. One cell's values scatter about the glass's. Springs kept the hot anions from pairing. So fast a quench leaves more disorder than a real glass has, and the composition may really crystallise or unmix. VASP then calculated the cells in r²SCAN+rVV10 at one k-point, without spin. A cell counts as relaxed if no force is over 0.15 eV/Å. A learned potential proposes how the ions follow a strain or a field, and directions in which it slides are pinned. That can leave one cell's modulus a fifth too high. The moduli are Voigt's averages, an upper bound. Neighbours are counted within 1.32 times the cation's usual distance to its three nearest anions, and their means are over the cations. The mean bond length averages each kind of bond's median. The formation energy is from the elements' crystals and molecules, whose runs had their own cutoff and k-meshes, with no correction. The electrons' responses are plain r²SCAN's. The spectrum is of independent electrons on a finer mesh, with the empty bands raised by HSE06's shift. Tauc's line is fitted where α is 30,000 to 200,000 per cm, and no gap is given where it ends well below the cells' lowest transitions. The index is at 633 nm, from ε∞ in a finite field, with that spectrum's dispersion.", "check_against_measurements": {"summary": "Against measurements on dense films and bulk glasses of oxides and oxynitrides, this method's mean error, and its root-mean-square error in a change, were: density 1% low and 5% (45 cases); Young's modulus 18% low and 21% (29 cases); index 1% high and 3% (34 cases); dielectric constant κ 3% low and 37% (76 cases); Tauc gap 13% low and 23% (31 cases, and 1 with no value). Over amorphous materials of all sorts, they were 1% high and 2% for 50 bond lengths, and 1% high and 13% for 53 coordination numbers. No formation energy or thermal conductivity was compared.", "properties": {"density": {"bar": "met", "least_change_taken_as_resolved": "12%"}, "Young's modulus": {"bar": "missed, with an error in a change of 21% (23% among films), against a bar of 11% and 64% for predicting no change", "least_change_taken_as_resolved": "26%"}, "refractive index": {"bar": "missed, with an error in a change of 4.1% among films, against a bar of 3.5% and 19% for predicting no change", "least_change_taken_as_resolved": "7%"}, "dielectric constant κ": {"bar": "missed, with an error in a change of 37% (45% among films), against a bar of 15% and 90% for predicting no change", "least_change_taken_as_resolved": "57%"}, "mean bond length": {"bar": "missed, with an error in a change of 2.7% among films, against a bar of 2% and 22% for predicting no change", "least_change_taken_as_resolved": "4%"}, "mean coordination number": {"bar": "missed, with an error in a change of 13% (15% among films), against a bar of 10% and 69% for predicting no change", "least_change_taken_as_resolved": "17%"}}}, "atoms_in_the_cell": {"Al": 8, "O": 63, "Sn": 20, "Zn": 11}, "density_g_per_cm3": 5.745, "youngs_modulus_gpa": 115.521, "mean_coordination": 5.231, "mean_bond_length_angstrom": 2.009, "formation_energy_ev_per_atom": -1.981, "bulk_modulus_gpa": 96.472, "shear_modulus_gpa": 44.417, "failures": [], "structure_from_the_learned_potential": {"cubic_cell_side_angstrom": 10.779, "positions_angstrom": {"Al": [[9.571, 5.645, 8.778], [7.731, 2.815, 5.37], [4.483, 5.538, 6.545], [5.892, 8.599, 2.466], [4.629, 2.838, 6.298], [10.59, 7.069, 0.947], [5.249, 1.214, 1.675], [2.029, 8.706, 5.052]], "O": [[5.971, 6.741, 6.317], [3.49, 5.883, 5.126], [1.737, 10.444, 0.946], [1.182, 3.671, 0.705], [9.298, 7.114, 7.777], [10.137, 9.414, 3.043], [10.343, 6.472, 2.607], [8.279, 6.439, 4.347], [1.522, 7.308, 0.841], [6.198, 1.891, 5.632], [5.155, 2.152, 7.933], [0.121, 4.592, 8.444], [5.673, 7.445, 3.801], [0.617, 7.475, 5.276], [2.094, 4.784, 2.79], [5.243, 4.887, 3.053], [3.735, 2.812, 4.774], [4.701, 0.504, 3.301], [0.521, 2.188, 7.686], [8.443, 1.22, 4.787], [6.553, 7.336, 9.373], [3.543, 4.09, 7.242], [3.249, 0.928, 6.351], [2.259, 10.047, 8.883], [5.744, 4.334, 6.015], [4.232, 8.643, 1.993], [7.934, 5.089, 8.762], [0.626, 1.497, 5.113], [7.158, 3.03, 0.233], [9.777, 6.041, 10.485], [1.36, 7.442, 8.012], [8.359, 0.222, 0.424], [10.35, 10.26, 8.319], [9.302, 8.243, 0.638], [1.187, 9.771, 6.324], [7.158, 9.637, 3.103], [4.954, 0.165, 0.262], [7.391, 5.667, 1.506], [9.536, 3.744, 1.685], [9.403, 9.372, 5.602], [10.631, 4.11, 4.081], [3.812, 6.497, 7.93], [10.071, 1.395, 2.583], [7.583, 3.927, 3.975], [2.416, 4.639, 9.609], [9.912, 2.037, 10.197], [4.546, 2.8, 1.414], [4.006, 8.174, 9.963], [2.452, 1.85, 9.352], [4.234, 5.808, 0.93], [6.271, 10.085, 5.826], [8.885, 3.587, 6.389], [7.763, 1.683, 8.168], [7.294, 10.032, 8.897], [1.134, 4.85, 6.125], [2.246, 1.991, 2.755], [5.38, 4.437, 9.758], [4.889, 9.845, 8.217], [6.637, 8.422, 0.869], [2.377, 7.571, 3.511], [6.887, 1.488, 2.398], [3.475, 8.58, 6.075], [2.059, 10.043, 3.854]], "Sn": [[1.97, 5.472, 7.869], [8.979, 5.072, 3.029], [0.815, 3.043, 9.654], [6.198, 0.464, 7.508], [0.602, 2.997, 2.472], [10.738, 3.224, 6.024], [6.602, 0.444, 4.183], [1.685, 0.572, 7.546], [5.763, 4.36, 1.026], [8.553, 2.032, 1.263], [10.519, 8.577, 7.127], [6.413, 5.618, 4.531], [2.92, 1.023, 4.347], [7.877, 6.948, 0.041], [10.11, 0.143, 4.335], [5.707, 9.295, 10.033], [2.281, 8.924, 1.948], [8.935, 0.453, 9.278], [3.235, 8.518, 8.1], [1.59, 5.844, 4.394]], "Zn": [[9.609, 7.904, 4.201], [3.925, 3.247, 9.109], [2.976, 0.275, 10.468], [7.304, 6.616, 7.674], [7.03, 3.379, 9.02], [4.663, 6.309, 9.814], [3.684, 3.593, 3.05], [2.296, 5.383, 0.745], [4.079, 6.61, 2.805], [8.685, 9.66, 1.765], [5.326, 8.435, 5.561]]}}, "structure_relaxed_by_dft": {"cubic_cell_side_angstrom": 10.766, "positions_angstrom": {"Al": [[9.552, 5.627, 8.763], [7.708, 2.816, 5.385], [4.486, 5.525, 6.542], [5.886, 8.598, 2.463], [4.606, 2.82, 6.304], [10.573, 7.066, 0.938], [5.239, 1.212, 1.675], [2.03, 8.706, 5.046]], "O": [[5.966, 6.728, 6.3], [3.495, 5.875, 5.122], [1.718, 10.438, 0.947], [1.183, 3.647, 0.702], [9.289, 7.101, 7.766], [10.141, 9.395, 3.037], [10.324, 6.467, 2.598], [8.27, 6.425, 4.35], [1.52, 7.301, 0.84], [6.177, 1.883, 5.636], [5.172, 2.159, 7.949], [0.12, 4.584, 8.427], [5.672, 7.43, 3.781], [0.62, 7.476, 5.275], [2.075, 4.773, 2.795], [5.248, 4.861, 3.042], [3.723, 2.823, 4.767], [4.696, 0.516, 3.305], [0.518, 2.184, 7.666], [8.437, 1.223, 4.798], [6.545, 7.332, 9.354], [3.538, 4.079, 7.238], [3.274, 0.964, 6.364], [2.259, 10.029, 8.886], [5.746, 4.317, 6.018], [4.227, 8.668, 1.991], [7.913, 5.078, 8.742], [0.643, 1.501, 5.099], [7.148, 3.026, 0.224], [9.763, 6.026, 10.471], [1.365, 7.432, 7.995], [8.334, 0.221, 0.421], [10.339, 10.237, 8.321], [9.287, 8.239, 0.618], [1.198, 9.773, 6.326], [7.159, 9.628, 3.105], [4.958, 0.174, 0.25], [7.384, 5.651, 1.504], [9.521, 3.743, 1.675], [9.397, 9.372, 5.605], [10.6, 4.09, 4.078], [3.816, 6.491, 7.919], [10.054, 1.39, 2.579], [7.577, 3.915, 3.98], [2.409, 4.645, 9.597], [9.901, 2.026, 10.182], [4.53, 2.79, 1.391], [3.997, 8.166, 9.962], [2.444, 1.845, 9.344], [4.22, 5.797, 0.936], [6.269, 10.064, 5.816], [8.87, 3.592, 6.398], [7.773, 1.665, 8.129], [7.287, 10.01, 8.887], [1.139, 4.838, 6.107], [2.241, 1.984, 2.742], [5.37, 4.438, 9.746], [4.879, 9.837, 8.205], [6.628, 8.402, 0.872], [2.383, 7.57, 3.512], [6.876, 1.496, 2.399], [3.473, 8.571, 6.065], [2.056, 10.043, 3.855]], "Sn": [[1.971, 5.465, 7.85], [8.967, 5.06, 3.027], [0.808, 3.04, 9.638], [6.188, 0.459, 7.496], [0.596, 2.993, 2.468], [10.716, 3.221, 6.011], [6.597, 0.449, 4.18], [1.703, 0.581, 7.553], [5.753, 4.349, 1.021], [8.542, 2.031, 1.255], [10.51, 8.566, 7.122], [6.401, 5.605, 4.524], [2.91, 1.036, 4.348], [7.865, 6.933, 0.04], [10.106, 0.141, 4.33], [5.703, 9.277, 10.02], [2.272, 8.92, 1.948], [8.92, 0.444, 9.267], [3.238, 8.507, 8.091], [1.595, 5.851, 4.391]], "Zn": [[9.579, 7.895, 4.19], [3.92, 3.239, 9.12], [2.981, 0.273, 10.467], [7.293, 6.61, 7.654], [7.007, 3.361, 8.985], [4.647, 6.301, 9.807], [3.674, 3.587, 3.034], [2.283, 5.37, 0.746], [4.072, 6.598, 2.787], [8.686, 9.652, 1.76], [5.318, 8.42, 5.531]]}}, "run_times": ["melt and quench on the learned potential PET-MAD-S 1.6 (with VASP's single points, to correct its pressure), 6 runs (97 to 102 atoms): 2,280 to 3,668 s each on 16 vCPUs (AMD EPYC, Intel Xeon).", "r²SCAN+rVV10 relaxation in VASP, 6 runs (97 to 102 atoms): 655 to 5,867 s each on 16 vCPUs (AMD EPYC, Intel Xeon).", "r²SCAN response to a field in VASP, 4 runs (100 to 102 atoms): 1,759 to 1,889 s each on 16 vCPUs (AMD EPYC, Intel Xeon).", "r²SCAN+rVV10 force constants in VASP, 4 runs (100 to 102 atoms): 1,770 to 2,172 s each on 16 vCPUs (AMD EPYC).", "r²SCAN+rVV10 elastic constants in VASP, 6 runs (97 to 102 atoms): 2,923 to 3,581 s each on 16 vCPUs (AMD EPYC, Intel Xeon).", "HSE06 levels in VASP, 4 runs (100 to 102 atoms): 271 to 325 s each on 16 vCPUs (AMD EPYC, Intel Xeon).", "r²SCAN optical spectrum in VASP, 4 runs (100 to 102 atoms): 1,488 to 2,105 s each on 16 vCPUs (AMD EPYC, Intel Xeon)."]}